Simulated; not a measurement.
{"formula": "Cu2NpO4", "space_group": "C2/m", "property": "magnetic ground state among collinear orders", "method": {"name": "r²SCAN", "program": "dft", "known_error": "On compounds of Ce, Yb and the actinides in our tests, it told rightly whether a magnet has a net moment or is an antiferromagnet in 29 of 41, and gave moments to 30 of 43 that have no magnetic order."}, "notes": ["The moments are spins alone, and a site's is that within a sphere whose radius is about 0.4 of its atom's shortest bond.", "A label such as O1 counts that element's sites, in the structure's order.", "The values with spin–orbit coupling rest on a further run, with no atom moved and the spins started along c. All the others leave it out. A small change in an actinide's spin doesn't show that the coupling matters little.", "The polarisation is averaged over about 0.1 eV.", "r²SCAN binds monovalent Cu in oxides too weakly against divalent Cu and the metal, by about 0.1 eV for each Cu atom in our test against measurement. So it makes Cu₂O unstable against CuO and Cu, though the real one is stable.", "A partly filled 5f shell has several states in r²SCAN, and a calculation can end in one that is up to 0.1 eV per atom above the lowest, with another gap and another ranking of the magnetic orders.", "The moments on neptunium are the spins alone, without the orbital moment, which opposes the spin and is usually as large or larger. The real moments on neptunium, and their order, may be quite different, or they may vanish.", "Without a U, r²SCAN can turn an insulating oxide or halide with moments into a metal.", "r²SCAN can give a metal moments that are too large, or that the real one lacks, and can choose the wrong order."], "caution": "Some of these results are doubtful; see the notes after them.", "values": {"magnetic_order": "ferromagnetic", "kind_of_order_is_decided_in_this_method": true, "net_moment_μB_per_formula_unit": 1.0, "magnetisation_T": 0.13, "site_moments_μB": {"Cu": -0.14, "Np": 1.26, "O1": -0.09, "O2": -0.07}, "spin_polarisation_at_fermi_level_percent": 100, "whole_band_gap_of_the_insulating_spin_eV": 1.02, "with_spin_orbit": {"sizes_of_spin_moments_μB": {"Np": 1.1}, "net_spin_moment_μB_per_formula_unit": 0.92}, "without_it_on_the_same_k_points": {"sizes_of_spin_moments_μB": {"Np": 1.24}, "net_spin_moment_μB_per_formula_unit": 1.0}, "list_of_orders": [{"order": "parallel spins", "energy_meV_per_magnetic_atom": 0}, {"order": "spins opposed in none of the Np–Np pairs at 3.49 Å, none at 4.65 Å and all at 6.10 Å", "energy_meV_per_magnetic_atom": 6.7}, {"order": "spins opposed in none of the Np–Np pairs at 3.49 Å, all at 4.65 Å and none at 6.10 Å", "energy_meV_per_magnetic_atom": 8.1}, {"order": "spins opposed in none of the Np–Np pairs at 3.49 Å, all at 4.65 Å and half at 6.10 Å", "energy_meV_per_magnetic_atom": 8.5}, {"order": "spins opposed in all of the Np–Np pairs at 3.49 Å, none at 4.65 Å and half at 6.10 Å", "energy_meV_per_magnetic_atom": 16.0}]}, "structure": {"cell": {"a": 11.698, "b": 3.488, "c": 4.648, "beta": 108.69}, "sites": [["Cu", "4i", 0.2938, 0, 0.2773], ["Np", "2a", 0, 0, 0], ["O", "4i", 0.1476, 0, 0.3648], ["O", "4i", 0.4312, 0, 0.1704]], "relaxed_in": "r²SCAN", "starting_structure": "a calculated one from the Alexandria database"}, "ground_state": {"method": "r²SCAN", "program": "dft", "energy_above_hull_meV_per_atom": 127}, "notes_on_the_results": {"notes": ["By their coarse meshes of k-points, the list's energies can be several meV off.", "This is the lowest state found from 14 collinear starts. The list's distances and energies, per Np, are from rougher runs with fewer k-points, on the structure relaxed from parallel spins. With the two compared states relaxed and with the full k-points, the best other state (spins opposed in all of the pairs at 3.49 Å, all at 4.65 Å and half at 6.10 Å) lies 4.5 meV per Np higher. The gap depends on the magnetic order: on the k-points of the final runs in r²SCAN, an order with opposed spins at +4.5 meV per Np has a gap of about 0.5 eV, where the given order has none. The list leaves out further states, from +8.9 up.", "It is a half-metal, with its gap in the minority spin. r²SCAN puts the filled 5f levels of neptunium too high and the empty ones too low, which can close a gap, and then makes its magnetic order and spin polarisation unreliable."]}}